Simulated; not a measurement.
{"formula": "NaMgAl(SO4)3", "space_group": "R3c", "property": "relaxed structure and formation energy", "method": {"name": "r²SCAN", "program": "dft", "known_error": "On oxides and halides in our tests, it missed measured formation enthalpies by 0.07 eV per atom and volumes by 1% on average. Its competing phases and elements may have used any of our builds. Put on one zero, their energies agreed within 0.13 meV per atom in nine of ten, but about one magnetic run in fifty ended in another state."}, "notes": ["A learned potential took the relaxation's first steps, and DFT finished it. No distortion of lower symmetry was looked for, except any that an order of spins or orbitals brings, so the crystal may be unstable against one.", "The hull is built from a list of measured and predicted phases of these elements, in the same method. Most of those were relaxed by a learned potential and then loosely by DFT, which in a few left the potential's cell as it was.", "A label such as O1 counts that element's sites, in the structure's order.", "Our list of phases has no other structure of this formula, so none was compared.", "The relaxed crystal is itself among the listed phases, one from the Materials Project.", "The gap in r²SCAN is typically 20 to 30% too narrow, by our tests."], "values": {"formation_energy_eV_per_atom": -2.043, "energy_above_hull_meV_per_atom": 8, "cohesive_energy_eV_per_atom": 4.78, "band_gap_eV": 6.27, "gap_is_direct": true, "least_direct_gap_eV": 6.27, "density_g_per_cm3": 2.75, "volume_Å3_per_atom": 12.17, "magnetic_order": "none", "dimensions_of_bonding": 3, "is_polar": true, "nearest_neighbours_Å": {"S–O": 1.44, "Al–O": 1.9, "Mg–O": 1.96, "Na–O": 2.42}, "neighbours": {"Na": "6 O (3 at 2.42 and 3 at 2.45 Å)", "Mg": "6 O (3 at 1.96 and 3 at 2.03 Å) [MgO₆ octahedron, angles 87 to 94°]", "Al": "6 O (3 at 1.90 and 3 at 1.93 Å) [AlO₆ octahedron, angles 81 to 95°]", "S": "4 O (1 at 1.44, 1 at 1.46 and 2 at 1.49 Å)", "O1": "1 S at 1.44 Å and 1 Mg at 1.96 Å", "O2": "1 S at 1.49 Å, 1 Al at 1.93 Å (S–O–Al 140°) and 1 Na at 2.42 Å", "O3": "1 S at 1.46 Å, 1 Mg at 2.03 Å and 1 Na at 2.45 Å", "O4": "1 S at 1.49 Å and 1 Al at 1.90 Å (S–O–Al 154°)"}, "shortest_distances_of_other_pairs_Å": {"Na–Mg": 3.06, "Na–Al": 3.21}, "lowest_mixture_of_other_formulas": [{"formula": "NaAl(SO4)2", "space_group": "C2/m", "share_of_atoms": 0.667, "formation_energy_eV_per_atom": -2.014, "structure_is_from": "the Materials Project"}, {"formula": "MgSO4", "space_group": "Cmcm", "share_of_atoms": 0.333, "formation_energy_eV_per_atom": -2.123, "structure_is_from": "the Materials Project"}], "energy_above_that_mixture_meV_per_atom": 8}, "structure": {"cell": {"a": 8.401, "c": 21.506}, "sites": [["Na", "6a", 0, 0, 0.0008], ["Mg", "6a", 0, 0, 0.143], ["Al", "6a", 0, 0, 0.3513], ["S", "18b", 0.0488, 0.37, 0.4145], ["O", "18b", 0.0108, 0.202, 0.6922], ["O", "18b", 0.0429, 0.19, 0.4108], ["O", "18b", 0.1428, 0.472, 0.7527], ["O", "18b", 0.1581, 0.4613, 0.4713]], "relaxed_in": "r²SCAN", "before_relaxation": {"source": "a calculated one from the Materials Project", "space_group": "R3c", "cell": {"a": 8.433, "c": 22.083}, "sites": [["Na", "6a", 0, 0, 0], ["Mg", "6a", 0, 0, 0.1454], ["Al", "6a", 0, 0, 0.3497], ["S", "18b", 0.0459, 0.3723, 0.4145], ["O", "18b", 0.0223, 0.2075, 0.6936], ["O", "18b", 0.0326, 0.1884, 0.4082], ["O", "18b", 0.1524, 0.4718, 0.755], ["O", "18b", 0.161, 0.4571, 0.47]]}}, "notes_on_the_results": {"notes": ["Through its 6 O, Na shares faces with 1 Mg and 1 Al, and corners with 6 S. Through its 6 O, Mg shares a face with 1 Na, and corners with 6 S. Through its 6 O, Al shares a face with 1 Na, and corners with 6 S. Through its 4 O, S shares corners with 2 Na, 2 Mg and 2 Al.", "The formation energy is relative to bcc Na, hcp Mg, fcc Al, orthorhombic S₈ and O₂ molecules.", "No moments survive from a start with parallel spins.", "The band gap is direct, at Γ."]}, "run_times": {"relaxation_and_ground_state": ["The learned potential PET-MAD, first guess at the structure, which DFT may not use (36 atoms): 9 s on 4 vCPUs (AMD EPYC).", "r²SCAN single point (36 atoms, 3×3×3 k-mesh, spin-polarised): 42 s on 4 vCPUs (Intel Xeon).", "r²SCAN single point (36 atoms, 108 k-points): 13 s on 16 vCPUs (Intel Xeon).", "r²SCAN relaxation (36 atoms, 3×3×3 k-mesh, 6 steps): 13 s on 16 vCPUs (Intel Xeon).", "r²SCAN single point with band energies (36 atoms, 3×3×3 k-mesh, bands at 35 k-points): 25 s on 16 vCPUs (Intel Xeon).", "r²SCAN single point with band energies (36 atoms, 3×3×3 k-mesh, bands at 3 k-points): 32 s on 4 vCPUs (Intel Xeon).", "Together these used 19 vCPU-minutes."]}}